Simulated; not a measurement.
{"formula": "Sr2ZnWO6", "space_group": "Fm-3m", "property": "band gap", "method": {"name": "HSE06, without phonons or spin–orbit coupling, but for the values that name the coupling", "program": "dft"}, "notes": ["The change that spin–orbit coupling makes to the gap is from HSE06 made self-consistent with it.", "The remaining notes are on the crystal's structure and ground state.", "A real form can lie above another if it is made at high pressure or temperature. DFT can also misrank two forms, as r²SCAN puts rutile above anatase, and hcp Co above bcc."], "values": {"band_gap_eV": 4.5, "gap_type": "indirect", "valence_top_at": "L", "conduction_bottom_at": "X", "least_direct_gap_eV": 4.62, "least_direct_gap_at": "X", "band_gap_with_spin_orbit_eV": 4.39, "least_direct_gap_with_spin_orbit_eV": 4.57}, "structure": {"cell": {"a": 7.944}, "sites": [["Sr", "8c", 0.25, 0.25, 0.25], ["Zn", "4a", 0, 0, 0], ["W", "4b", 0.5, 0.5, 0.5], ["O", "24e", 0.2594, 0, 0]], "relaxed_in": "r²SCAN", "starting_structure": "a calculated one from the Materials Project"}, "ground_state": {"method": "r²SCAN", "program": "dft", "energy_above_hull_meV_per_atom": 12, "band_gap_eV": 3.28, "band_gap_with_spin_orbit_eV": 3.17, "magnetic_order": "none"}, "notes_on_the_results": {"notes": ["The remaining notes are on the crystal's structure and ground state.", "The crystal lies 12 meV per atom above another structure of this formula, a measured one (COD 1563083) in space group P2_1/c."], "on_the_method": {"known_error": "In our tests on 35 oxides of early transition metals to which it gave over 4 eV, HSE06's gap was always wider than the measured one, mostly an edge of absorption, by 1.0 eV on average."}}, "run_times": {"this_property": ["HSE06 single point (10 atoms, 4×4×4 k-mesh): 8 s on 16 vCPUs (AMD EPYC).", "HSE06 single point with band energies (10 atoms, 3×3×3 k-mesh, bands at 2 k-points): 7 s on 16 vCPUs (AMD EPYC).", "HSE06+SOC single point with band energies (10 atoms, 3×3×3 k-mesh, bands at 2 k-points): 34 s on 16 vCPUs (AMD EPYC).", "Together these used 13 vCPU-minutes."]}}